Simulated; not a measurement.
{"material": "In(101) on La₂SiO₅(−101) (X1 oxyorthosilicate structure)", "family": "metal films on oxides and halides", "design": {"metal": "In(101)", "substrate": "La2SiO5(-101)"}, "interface": "In(101) on La₂SiO₅(−101) (X1 oxyorthosilicate structure)", "metal_structure": "body-centred tetragonal", "model": "A clean film on a clean face, at 0 K. It is strained to a common cell with at least six of its atoms to a layer, and never to a smaller one or a multiple of that, even where the two lattices match, so it usually meets the face at many different sites. The work of adhesion is the work to part them, or twice the metal's surface energy if that is less. The contact angle follows from it by the Young–Dupré equation.", "method": "r²SCAN+rVV10 with PAW at 450 eV, in the DFT code. The learned potential PET-MAD searched for the face's reconstruction and the film's placing, and DFT relaxed the lowest that it found, with the ceramic's lower half held and the film's outer layers rigid. There is no dipole correction. Each material's crystal and surface energy, and an insulator's band edges, were calculated once beforehand, and aren't among this design's timed runs.", "check_against_measurements": {"summary": "The work of adhesion was compared with published wetting, mostly read at second hand (Harding 1970, Ogino 1973, Li 1992, Gladkikh 2015, and others). Nearly all is of liquid drops, whose works were divided by 0.78, the median ratio of the liquids' measured tensions to the calculated surface energies. On 46 pairs, changes were 0.73 J/m² off, against 0.84 for predicting none, but changes of substrate alone were no better than predicting none, and Fe, Co and Ni on silica came out about 1 J/m² too low. So the least change is supported only for a change of metal. A single contact angle, fitted to all pairs, does better, at 0.60. Pairs that reacted in the laboratory were left out, though some are allowed here, such as Ti on MgO. The angle was not scored, and the height and the barrier are unchecked. Three pairs that were found later, on Y₂O₃ and BaTiO₃, were missed by 0.4 to 0.6 J/m², and leave those figures nearly as they are. Only 16 of the listed crystals were compared, so the rest are unchecked, as are films of Sb, Bi and compounds.", "properties": {"work of adhesion": {"bar": "missed, with an error in a change of 0.73 J/m² where at most 0.45 was allowed, and 73% of signs right where 80% were needed", "least_change_taken_as_resolved": "0.8 J/m²"}}, "failed": {"a work of adhesion's change between two substrates": "an error in a change of 0.68 J/m², against a bar of 0.45 and 0.60 for predicting no change"}}, "known_limit": "The work to part is the strained film's, while the metal's surface energy is the unstrained one. The contact angle, the cap on the work of adhesion and any interface energy therefore mix the two, and may be biased where the strain changes the film's area by over 5%, as it does in this cell. The size of that bias wasn't calculated.", "caution": "Some of these results are doubtful; see the notes after them.", "work_of_adhesion_J_per_m2": 0.54, "work_to_part_J_per_m2": 0.54, "work_to_part_before_sides_relax_J_per_m2": 0.68, "work_to_part_by_PET_MAD_J_per_m2": 0.31, "contact_angle_degrees": 87, "metal_surface_energy_J_per_m2": 0.52, "ceramic_surface_energy_mean_of_both_faces_J_per_m2": 0.92, "first_layer_above_highest_ceramic_atom_angstrom": 2.28, "first_layer_to_nearest_ceramic_atom": {"In–O": {"least_angstrom": 2.3, "mean_angstrom": 3.09}, "In–La": {"least_angstrom": 3.55, "mean_angstrom": 3.84}, "In–Si": {"least_angstrom": 3.42, "mean_angstrom": 4.23}}, "in_the_top_angstrom_of_a_cell_of_the_bare_face": "5 O and 2 La", "area_angstrom2": 144.9, "film_principal_strains": [0.0487, 0.0386], "angle_as_laid_between_film_shortest_in_plane_bond_and_face_shortest_repeat_degrees": 38.0, "k_mesh": [2, 2, 1], "electron_barrier_with_HSE06_edges_eV": 2.49, "ceramic_HSE06_gap_on_its_mesh_eV": 6.28, "barrier_range_over_the_middle_atoms_eV": 0.35, "barrier_definition": "The bulk's HSE06 conduction edge, lined up on the electrostatic potential at the slab's middle atoms, less the slab's r²SCAN+rVV10 Fermi level. The range is the span of those atoms' line-ups. That span is between single sites of a thin, relaxed slab, and isn't the mean's error. In 173 test designs the innermost atoms alone moved the mean by at most about 0.25 eV.", "bulk_HSE06_and_r2SCAN_edges_seconds_on_16_CPUs": 377, "crystals": ["La₂SiO₅ is indexed in P21/c, with a = 9.288 Å, b = 7.463 Å, c = 7.031 Å, β = 108.5°, as DFT relaxed it. It started from the Materials Project's entry mp-5152, which PET-MAD relaxed first."], "structure_relaxed_by_PET_MAD": {"cell_angstrom": [[-9.705, 7.463, 0.0], [-9.705, -7.463, 0.0], [0.0, 0.0, 32.93]], "elements": ["O", "O", "O", "O", "O", "O", "O", "O", "O", "O", "La", "La", "La", "La", "Si", "Si", "Si", "Si", "La", "La", "La", "La", "O", "O", "O", "O", "O", "O", "O", "O", "O", "O", "O", "O", "O", "O", "O", "O", "O", "O", "O", "O", "La", "La", "La", "La", "Si", "Si", "Si", "Si", "La", "La", "La", "La", "O", "O", "O", "O", "O", "O", "O", "O", "O", "O", "O", "O", "O", "O", "O", "O", "O", "O", "O", "O", "La", "La", "La", "La", "Si", "Si", "Si", "Si", "La", "La", "La", "La", "O", "O", "O", "O", "O", "O", "O", "O", "O", "O", "O", "O", "O", "O", "O", "O", "O", "O", "O", "O", "La", "La", "La", "La", "Si", "Si", "Si", "Si", "La", "La", "La", "La", "O", "O", "O", "O", "O", "O", "O", "O", "O", "O", "In", "In", "In", "In", "In", "In", "In", "In", "In", "In", "In", "In", "In", "In", "In", "In", "In", "In", "In", "In", "In", "In", "In", "In", "In", "In", "In", "In", "In", "In", "In", "In", "In", "In", "In", "In", "In", "In", "In", "In", "In", "In", "In", "In", "In", "In", "In", "In", "In", "In", "In", "In", "In", "In", "In", "In"], "positions_angstrom": [[-1.15, 0.616, 5.5], [-10.854, 0.616, 5.5], [-14.304, -3.569, 5.762], [-14.304, 3.894, 5.762], [-7.136, 2.738, 5.928], [-7.136, -4.725, 5.928], [-12.169, -1.864, 6.047], [-2.465, -1.864, 6.047], [-16.858, -0.92, 6.165], [-7.154, -0.92, 6.165], [-12.216, -4.778, 6.361], [-12.216, 2.685, 6.361], [-8.574, 0.905, 6.425], [-8.574, -6.558, 6.425], [-11.404, -0.537, 6.542], [-1.699, -0.537, 6.542], [-5.698, 3.066, 6.633], [-15.403, 3.066, 6.633], [-8.412, 4.7, 6.858], [-8.412, -2.763, 6.858], [-14.547, -1.312, 6.825], [-4.842, -1.312, 6.825], [-9.968, -4.585, 7.126], [-9.968, 2.878, 7.126], [-4.922, 1.775, 7.206], [-14.626, 1.775, 7.206], [-10.046, -0.945, 7.402], [-10.046, 6.518, 7.402], [-2.771, 0.322, 7.454], [-12.476, 0.322, 7.454], [-6.142, 4.211, 7.765], [-6.142, -3.252, 7.765], [-12.368, -4.26, 8.635], [-12.368, 3.203, 8.635], [-15.762, -0.319, 8.937], [-6.057, -0.319, 8.937], [-8.469, 0.986, 8.927], [-8.469, -6.477, 8.927], [-13.64, -1.86, 9.116], [-3.936, -1.86, 9.116], [-8.627, 4.664, 9.195], [-8.627, -2.799, 9.195], [-3.975, 1.092, 9.443], [-13.679, 1.092, 9.443], [-10.063, -4.665, 9.576], [-10.063, 2.798, 9.576], [-12.899, -3.145, 9.734], [-12.899, 4.318, 9.734], [-7.126, 0.577, 9.789], [-16.83, 0.577, 9.789], [-9.979, -0.926, 9.946], [-9.979, 6.537, 9.946], [-16.055, -2.574, 10.086], [-6.35, -2.574, 10.086], [-1.666, 0.945, 10.34], [-11.371, 0.945, 10.34], [-6.379, 1.868, 10.385], [-16.083, 1.868, 10.385], [-11.535, -2.76, 10.556], [-11.535, 4.703, 10.556], [-13.946, -4.008, 10.637], [-13.946, 3.455, 10.637], [-17.392, -0.508, 10.896], [-7.688, -0.508, 10.896], [-4.138, 0.496, 11.862], [-13.796, 0.526, 11.866], [-7.581, 4.013, 12.14], [-7.587, -3.459, 12.102], [-9.996, -4.696, 12.175], [-9.99, 2.798, 12.22], [-15.113, -1.846, 12.339], [-5.434, -1.868, 12.379], [-10.144, -0.94, 12.403], [-10.142, 6.532, 12.402], [-5.474, 2.576, 12.637], [-15.155, 2.594, 12.651], [-1.853, 0.951, 12.749], [-11.524, 0.948, 12.79], [-14.375, -0.563, 12.961], [-4.689, -0.582, 12.982], [-8.634, 3.173, 13.062], [-8.636, -4.324, 13.006], [-11.475, -2.776, 13.156], [-11.448, 4.692, 13.182], [-17.564, -1.059, 13.248], [-7.872, -1.119, 13.279], [-12.924, -4.645, 13.538], [-12.857, 2.818, 13.595], [-7.917, 1.871, 13.674], [-7.891, -5.612, 13.606], [-13.044, -0.958, 13.838], [-3.336, -0.973, 13.827], [-5.749, 0.298, 13.866], [-15.469, 0.316, 13.797], [-9.16, 4.289, 14.158], [-9.179, -3.206, 14.092], [-5.703, 3.19, 14.965], [-5.673, -4.274, 14.978], [-18.748, -0.24, 15.321], [-9.024, -0.305, 15.306], [-1.771, 1.011, 15.276], [-11.426, 0.956, 15.406], [-16.637, -1.8, 15.459], [-6.979, -1.904, 15.505], [-11.561, -2.853, 15.597], [-11.488, 4.732, 15.68], [-6.974, 1.228, 15.937], [-16.579, 1.214, 15.92], [-13.074, -4.64, 15.889], [-13.023, 2.791, 15.959], [-6.134, 4.386, 16.02], [-6.079, -3.102, 16.066], [-10.099, -6.731, 16.124], [-10.098, 0.485, 16.238], [-12.958, -0.898, 16.391], [-3.177, -0.878, 16.353], [-9.278, 5.012, 16.467], [-9.323, -2.815, 16.43], [-4.686, 0.955, 16.72], [-14.336, 0.944, 16.494], [-9.332, 1.753, 16.896], [-9.35, -5.363, 16.494], [-14.414, -2.712, 16.693], [-4.636, -2.678, 16.661], [-7.195, 3.59, 16.982], [-7.024, -3.954, 17.104], [-10.645, -0.674, 17.274], [-0.921, -0.295, 17.305], [-19.705, -2.577, 19.917], [-23.407, -2.211, 19.666], [-16.991, -0.528, 19.409], [-20.947, 0.467, 19.479], [-24.124, 0.979, 19.059], [-28.63, 1.881, 19.235], [-22.017, -5.096, 19.672], [-16.668, 3.774, 19.395], [-19.749, 3.426, 19.752], [-22.936, 3.867, 19.636], [-26.189, 3.738, 19.371], [-26.746, -0.566, 19.496], [-20.357, 6.572, 19.646], [-13.878, -0.429, 19.869], [-21.646, -3.144, 22.257], [-25.118, -2.674, 22.214], [-19.429, -0.384, 22.128], [-23.076, -0.009, 22.187], [-26.503, 0.583, 22.233], [-29.988, 1.092, 22.223], [-14.044, 1.656, 22.212], [-17.311, 1.961, 21.855], [-21.086, 2.614, 22.276], [-24.495, 3.126, 22.202], [-18.162, -3.764, 22.283], [-18.733, 5.279, 22.178], [-22.29, 5.798, 22.316], [-16.042, -1.162, 22.229], [-20.116, -4.406, 24.731], [-23.582, -3.874, 24.731], [-18.036, -1.741, 24.731], [-21.502, -1.208, 24.731], [-24.968, -0.675, 24.731], [-28.434, -0.142, 24.731], [-12.491, 0.391, 24.731], [-15.957, 0.924, 24.731], [-19.423, 1.457, 24.731], [-22.889, 1.99, 24.731], [-26.355, 2.523, 24.731], [-17.343, 4.123, 24.731], [-20.809, 4.656, 24.731], [-24.275, 5.189, 24.731], [-20.042, -2.331, 27.43], [-23.508, -1.798, 27.43], [-17.962, 0.334, 27.43], [-21.428, 0.867, 27.43], [-24.894, 1.4, 27.43], [-28.36, 1.933, 27.43], [-22.122, -4.996, 27.43], [-15.883, 3.0, 27.43], [-19.349, 3.533, 27.43], [-22.815, 4.066, 27.43], [-16.576, -2.864, 27.43], [-26.974, -1.265, 27.43], [-20.735, 6.731, 27.43], [-14.497, -0.199, 27.43]]}, "structure_relaxed_by_DFT": {"cell_angstrom": [[-9.705, 7.463, 0.0], [-9.705, -7.463, 0.0], [0.0, 0.0, 32.93]], "elements": ["O", "O", "O", "O", "O", "O", "O", "O", "O", "O", "La", "La", "La", "La", "Si", "Si", "Si", "Si", "La", "La", "La", "La", "O", "O", "O", "O", "O", "O", "O", "O", "O", "O", "O", "O", "O", "O", "O", "O", "O", "O", "O", "O", "La", "La", "La", "La", "Si", "Si", "Si", "Si", "La", "La", "La", "La", "O", "O", "O", "O", "O", "O", "O", "O", "O", "O", "O", "O", "O", "O", "O", "O", "O", "O", "O", "O", "La", "La", "La", "La", "Si", "Si", "Si", "Si", "La", "La", "La", "La", "O", "O", "O", "O", "O", "O", "O", "O", "O", "O", "O", "O", "O", "O", "O", "O", "O", "O", "O", "O", "La", "La", "La", "La", "Si", "Si", "Si", "Si", "La", "La", "La", "La", "O", "O", "O", "O", "O", "O", "O", "O", "O", "O", "In", "In", "In", "In", "In", "In", "In", "In", "In", "In", "In", "In", "In", "In", "In", "In", "In", "In", "In", "In", "In", "In", "In", "In", "In", "In", "In", "In", "In", "In", "In", "In", "In", "In", "In", "In", "In", "In", "In", "In", "In", "In", "In", "In", "In", "In", "In", "In", "In", "In", "In", "In", "In", "In", "In", "In"], "positions_angstrom": [[-1.15, 0.616, 5.5], [-10.854, 0.616, 5.5], [-14.304, -3.569, 5.762], [-14.304, 3.894, 5.762], [-7.136, 2.738, 5.928], [-7.136, -4.725, 5.928], [-12.169, -1.864, 6.047], [-2.465, -1.864, 6.047], [-16.858, -0.92, 6.165], [-7.154, -0.92, 6.165], [-12.216, -4.778, 6.361], [-12.216, 2.685, 6.361], [-8.574, 0.905, 6.425], [-8.574, -6.558, 6.425], [-11.404, -0.537, 6.542], [-1.699, -0.537, 6.542], [-5.698, 3.066, 6.633], [-15.403, 3.066, 6.633], [-8.412, 4.7, 6.858], [-8.412, -2.763, 6.858], [-14.547, -1.312, 6.825], [-4.842, -1.312, 6.825], [-9.968, -4.585, 7.126], [-9.968, 2.878, 7.126], [-4.922, 1.775, 7.206], [-14.626, 1.775, 7.206], [-10.046, -0.945, 7.402], [-10.046, 6.518, 7.402], [-2.771, 0.322, 7.454], [-12.476, 0.322, 7.454], [-6.142, 4.211, 7.765], [-6.142, -3.252, 7.765], [-12.368, -4.26, 8.635], [-12.368, 3.203, 8.635], [-15.762, -0.319, 8.937], [-6.057, -0.319, 8.937], [-8.469, 0.986, 8.927], [-8.469, -6.477, 8.927], [-13.64, -1.86, 9.116], [-3.936, -1.86, 9.116], [-8.627, 4.664, 9.195], [-8.627, -2.799, 9.195], [-3.975, 1.092, 9.443], [-13.679, 1.092, 9.443], [-10.063, -4.665, 9.576], [-10.063, 2.798, 9.576], [-12.899, -3.145, 9.734], [-12.899, 4.318, 9.734], [-7.126, 0.577, 9.789], [-16.83, 0.577, 9.789], [-9.979, -0.926, 9.946], [-9.979, 6.537, 9.946], [-16.055, -2.574, 10.086], [-6.35, -2.574, 10.086], [-1.666, 0.945, 10.34], [-11.371, 0.945, 10.34], [-6.379, 1.868, 10.385], [-16.083, 1.868, 10.385], [-11.535, -2.76, 10.556], [-11.535, 4.703, 10.556], [-13.946, -4.008, 10.637], [-13.946, 3.455, 10.637], [-17.392, -0.508, 10.896], [-7.688, -0.508, 10.896], [-4.137, 0.48, 11.842], [-13.781, 0.498, 11.842], [-7.568, 4.022, 12.108], [-7.566, -3.479, 12.089], [-9.978, -4.728, 12.143], [-9.972, 2.778, 12.197], [-15.116, -1.87, 12.334], [-5.443, -1.886, 12.373], [-10.14, -0.944, 12.384], [-10.143, 6.534, 12.384], [-5.469, 2.566, 12.631], [-15.149, 2.564, 12.648], [-1.857, 0.939, 12.745], [-11.518, 0.934, 12.792], [-14.361, -0.588, 12.94], [-4.683, -0.6, 12.964], [-8.612, 3.171, 13.031], [-8.618, -4.356, 12.981], [-11.452, -2.797, 13.14], [-11.426, 4.676, 13.17], [-17.548, -1.061, 13.244], [-7.85, -1.151, 13.274], [-12.913, -4.648, 13.525], [-12.844, 2.81, 13.584], [-7.866, 1.878, 13.634], [-7.865, -5.644, 13.578], [-13.028, -0.982, 13.82], [-3.324, -0.991, 13.805], [-5.737, 0.28, 13.859], [-15.448, 0.306, 13.774], [-9.138, 4.279, 14.136], [-9.171, -3.242, 14.067], [-5.692, 3.235, 14.941], [-5.668, -4.294, 14.969], [-18.738, -0.235, 15.289], [-8.997, -0.299, 15.246], [-1.762, 1.024, 15.251], [-11.401, 0.964, 15.388], [-16.612, -1.745, 15.472], [-7.005, -1.948, 15.507], [-11.548, -2.871, 15.577], [-11.487, 4.709, 15.654], [-6.961, 1.272, 15.892], [-16.552, 1.183, 15.91], [-13.078, -4.633, 15.877], [-13.02, 2.791, 15.943], [-6.127, 4.416, 16.015], [-6.073, -3.127, 16.062], [-10.09, -6.733, 16.099], [-10.064, 0.472, 16.199], [-12.928, -0.907, 16.36], [-3.179, -0.874, 16.306], [-9.275, 5.016, 16.447], [-9.297, -2.836, 16.4], [-4.68, 0.968, 16.693], [-14.307, 0.921, 16.455], [-9.273, 1.718, 16.873], [-9.334, -5.371, 16.493], [-14.402, -2.702, 16.703], [-4.629, -2.67, 16.638], [-7.202, 3.608, 16.953], [-6.977, -3.993, 17.131], [-10.606, -0.7, 17.225], [-0.928, -0.317, 17.258], [-19.774, -2.592, 19.901], [-23.239, -2.146, 19.706], [-17.234, -0.472, 19.444], [-20.969, 0.433, 19.484], [-24.156, 1.064, 19.072], [-28.635, 1.878, 19.204], [-22.041, -5.225, 19.669], [-16.712, 3.891, 19.391], [-19.711, 3.276, 19.691], [-22.849, 3.982, 19.674], [-26.16, 3.817, 19.427], [-26.755, -0.579, 19.5], [-20.412, 6.504, 19.631], [-14.133, -0.384, 19.787], [-21.659, -3.255, 22.229], [-25.119, -2.671, 22.157], [-19.371, -0.415, 22.113], [-23.067, -0.036, 22.156], [-26.54, 0.499, 22.226], [-30.036, 1.055, 22.189], [-14.081, 1.598, 22.184], [-17.263, 1.992, 21.859], [-21.131, 2.603, 22.227], [-24.469, 2.993, 22.162], [-18.197, -3.911, 22.204], [-18.866, 5.221, 22.168], [-22.368, 5.88, 22.251], [-16.116, -1.299, 22.174], [-20.081, -4.396, 24.64], [-23.547, -3.863, 24.64], [-18.001, -1.73, 24.64], [-21.467, -1.197, 24.64], [-24.933, -0.664, 24.64], [-28.399, -0.131, 24.64], [-12.456, 0.402, 24.64], [-15.922, 0.935, 24.64], [-19.388, 1.468, 24.64], [-22.854, 2.001, 24.64], [-26.32, 2.534, 24.64], [-17.308, 4.134, 24.64], [-20.774, 4.666, 24.64], [-24.24, 5.2, 24.64], [-20.007, -2.32, 27.34], [-23.473, -1.787, 27.34], [-17.927, 0.345, 27.34], [-21.393, 0.878, 27.34], [-24.859, 1.411, 27.34], [-28.325, 1.944, 27.34], [-22.087, -4.986, 27.34], [-15.848, 3.01, 27.34], [-19.314, 3.544, 27.34], [-22.78, 4.077, 27.34], [-16.541, -2.853, 27.34], [-26.939, -1.254, 27.34], [-20.7, 6.742, 27.34], [-14.462, -0.188, 27.34]]}, "notes_on_the_results": {"warnings": ["The first layer's atoms have moved sideways against one another by 0.6 Å in rms, so that layer has turned or rearranged under the rest of the film, and the results are for that structure. In PET-MAD this placing takes 0.31 J/m² to part, against a median of 0.29 for all 16."]}, "run_times": ["search of a film's placings with PET-MAD (184 atoms): 214 s on 16 vCPUs (AMD EPYC).", "r²SCAN+rVV10 relaxation of a slab, 5 runs (56 to 184 atoms): 57 to 391 s each on 16 vCPUs (AMD EPYC).", "r²SCAN+rVV10 levels of a slab (184 atoms): 118 s on 16 vCPUs (AMD EPYC)."]}